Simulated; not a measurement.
{"formula": "Ag4SbS5", "space_group": "I4/m", "property": "Bader charges", "method": {"name": "r²SCAN, with Bader's analysis of the density", "program": "our DFT code", "known_error": "In our tests on over 100 crystals, our DFT code's and VASP's mean charges of an element differed by 0.01 e in the median, and by about 0.3 e at most, in perchlorates, where our DFT code's match a calculation with all the electrons."}, "notes": ["A Bader charge is not an oxidation state: in a salt it's usually smaller, and in an alloy it also counts how the atoms share the space.", "Our own script averages the atoms' charges, and gives any maximum of the density on a bond between two like atoms of a non-metal or metalloid to those atoms.", "Electrons between the atoms, as in an electride, count as an atom's unless the density has a maximum there.", "The values leave out spin–orbit coupling."], "values": {"mean_charges_e": {"Ag": 0.54, "Sb": 1.49, "S": -0.73}, "mean_basin_volumes_Å3": {"Ag": 17.5, "Sb": 16.7, "S": 21.3}}, "structure": {"cell": {"a": 8.567, "c": 5.261}, "sites": [["Ag", "8h", 0.2047, 0.3961, 0], ["Sb", "2a", 0, 0, 0], ["S", "2b", 0, 0, 0.5], ["S", "8h", 0.0798, 0.7083, 0]], "relaxed_in": "r²SCAN", "starting_structure": "a calculated one from the Alexandria database"}, "ground_state": {"method": "r²SCAN", "program": "our DFT code", "energy_above_hull_meV_per_atom": 58, "magnetic_order": "none"}, "run_times": {"this_property": ["Our DFT code, r²SCAN single point with Bader charges (10 atoms, 500 k-points): 34 s on 4 vCPUs (Intel Xeon)."]}}